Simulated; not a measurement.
{"formula": "LaY3(BO3)4", "space_group": "R32", "property": "effective masses", "method": {"name": "r²SCAN without spin–orbit coupling or phonons, as the bare bands' conductivity masses, averaged over each edge's carriers at 300 K", "program": "The DFT code and BoltzTraP2 26.3.1"}, "notes": ["A carrier's mass is the harmonic mean over directions.", "The distance to the next band is the least at one k-point, among the states within 0.1 eV of the edge.", "A density-of-states mass gives the effective density of states at 300 K, and can lie under the conductivity mass where a band isn't parabolic.", "The remaining notes are on the crystal's structure and ground state.", "The gap in r²SCAN is typically 20 to 30% too narrow, by our tests."], "caution": "Some of these results are doubtful; see the notes after them.", "structure": {"cell": {"a": 10.147, "c": 8.536}, "sites": [["La", "3a", 0, 0, 0], ["Y", "9d", 0.5375, 0, 0], ["B", "3b", 0, 0, 0.5], ["B", "9e", 0.4609, 0, 0.5], ["O", "9e", 0.5962, 0, 0.5], ["O", "9e", 0.8646, 0, 0.5], ["O", "18f", 0.0061, 0.2018, 0.1731]], "relaxed_in": "r²SCAN", "starting_structure": "a calculated one from the Alexandria database"}, "values": {"electron_mass_mₑ": 31, "electron_masses_by_direction_mₑ": {"in the ab plane": 27, "along c": 47}, "electron_density_of_states_mass_mₑ": 13, "effective_density_of_conduction_states_at_300_K_per_cm3": 1.1e+21, "conduction_bottom_at": "Γ", "distance_to_the_next_conduction_band_eV": 0.0, "hole_mass_mₑ": 2.4, "hole_masses_by_direction_mₑ": {"in the ab plane": 2.2, "along c": 2.7}, "hole_density_of_states_mass_mₑ": 2.1, "effective_density_of_valence_states_at_300_K_per_cm3": 7.6e+19, "valence_top_at": "Γ", "distance_to_the_next_valence_band_eV": 0.16}, "ground_state": {"method": "r²SCAN", "program": "dft", "energy_above_hull_meV_per_atom": 45, "magnetic_order": "none"}, "notes_on_the_results": {"on_the_method": {"known_error": "We have no test on bands as narrow as its electrons', whose masses depend strongly on the functional, and whose real carriers often hop as small polarons, while in our tests the holes' masses of nine semiconductors were 13% off HSE06's."}}, "run_times": {"this_property": ["r²SCAN single point with band energies (20 atoms, 54 k-points, bands at 34 k-points): 20 s on 4 vCPUs (AMD EPYC).", "r²SCAN single point with band energies, 3 runs (20 atoms, 54 k-points): from 12 s (bands at 76 k-points) to 30 s (bands at 320 k-points) on 16 vCPUs (AMD EPYC), summing to 66 s.", "BoltzTraP2, band interpolation and Boltzmann transport (20 atoms, 11 bands, 90 irreducible k-points): 5 s on 4 vCPUs (Intel Xeon).", "Together these used 19 vCPU-minutes."]}}